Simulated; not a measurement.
{"formula": "Ba4SrSn5O15", "space_group": "P4/mmm", "property": "surface energy and band edges", "of": {"face": "(1 0 1)", "terminations": ["2 O, with BaSnO at 0.40 Å, 2 O at 0.81 Å, BaSnO at 1.21 Å, 2 O at 1.62 Å and SrSnO at 2.02 Å beneath it as cut", "BaSnO, with 2 O at 0.41 Å, BaSnO at 0.81 Å, 2 O at 1.22 Å and SrSnO at 1.62 Å beneath it as cut"]}, "method": {"name": "r²SCAN on a slab", "program": "dft"}, "notes": ["The slab's two sides differ, so its energy and stress are their means, and any pair of numbers is in the order of the terminations.", "The slab is bare and stoichiometric. A learned potential (PET-OMat) chose its cut.", "The values leave out spin–orbit coupling.", "The remaining notes are on the crystal's structure and ground state.", "The gap of an oxide of Zn, Cd, In or tetravalent Sn in r²SCAN is often half the real one."], "caution": "Some of these results are doubtful; see the notes after them.", "values": {"mean_surface_energy_J_per_m2": null, "ionisation_energy_eV": null, "electron_affinity_eV": null}, "structure": {"cell": {"a": 4.117, "c": 20.585}, "sites": [["Ba", "2g", 0, 0, 0.1979], ["Ba", "2g", 0, 0, 0.3994], ["Sr", "1a", 0, 0, 0], ["Sn", "1d", 0.5, 0.5, 0.5], ["Sn", "2h", 0.5, 0.5, 0.098], ["Sn", "2h", 0.5, 0.5, 0.2989], ["O", "1c", 0.5, 0.5, 0], ["O", "2e", 0, 0.5, 0.5], ["O", "2h", 0.5, 0.5, 0.1985], ["O", "2h", 0.5, 0.5, 0.3995], ["O", "4i", 0, 0.5, 0.0963], ["O", "4i", 0, 0.5, 0.2988]], "relaxed_in": "r²SCAN", "starting_structure": "a calculated one from the Materials Project", "slab": {"atoms": 125, "thickness_A": 20.2, "surface_cell": {"a": 4.12, "b": 20.99, "gamma": 90.0}}}, "ground_state": {"method": "r²SCAN", "program": "dft", "energy_above_hull_meV_per_atom": 7, "magnetic_order": "none"}, "notes_on_the_results": {"notes": ["As cut, the slab has an electric field inside, from a polar cut or from charge that passes between its sides, and it wasn't relaxed. Another termination of this face needn't have one. Such a field tilts a slab's levels, and makes its energy depend on its thickness. So its figures are unreliable, and none is given as a value.", "The cut breaks 20.8 Ba–O (2.91 to 2.93 Å), 6.9 Sn–O (2.02 to 2.06 Å) and 4.6 Sr–O (2.86 to 2.91 Å) bonds per nm², for the two new faces together."], "on_the_method": {"known_error": "None applies, since it gives no value."}}, "run_times": {"this_property": ["The learned potential PET-OMat, first guess at the structure, which DFT may not use (25 atoms): 13 s on 4 vCPUs (AMD EPYC).", "The learned potential PET-OMat, screening and relaxations of candidate slabs, 5 runs: from 40 s (at most 128 atoms, 1 face) to 6.3 min (at most 128 atoms, 12 faces) on 16 vCPUs, summing to 12 min.", "r²SCAN single point, 23 runs: from 21 s (50 atoms, 25 k-points, cell with vacuum) to 14 min (125 atoms, 42 k-points, cell with vacuum) on 16 vCPUs (Intel Xeon), summing to 1.7 h.", "r²SCAN single point, 12 runs: from 16 s (25 atoms, 30 k-points) to 5.6 min (25 atoms, 714 k-points) on 4 vCPUs, summing to 15 min.", "r²SCAN relaxation in a fixed cell, 3 runs (cell with vacuum): from 16 s (25 atoms, 16 k-points, 5 steps) to 2.2 min (75 atoms, 4 k-points, 6 steps) on 4 vCPUs (Intel Xeon), summing to 3.1 min.", "r²SCAN relaxation in a fixed cell, 9 runs (cell with vacuum): from 40 s (50 atoms, 36 k-points, 4 steps) to 13 min (125 atoms, 18 k-points, 8 steps) on 16 vCPUs (Intel Xeon), summing to 42 min.", "r²SCAN single point with band energies, 3 runs (cell with vacuum): from 63 s (50 atoms, 49 k-points, bands at 23 k-points) to 6.7 min (125 atoms, 14 k-points, bands at 15 k-points) on 16 vCPUs (Intel Xeon), summing to 8.9 min.", "r²SCAN single point with band energies, 2 runs (25 atoms, bands at 1 k-point): 14 s (25 k-points) and 18 s (36 k-points) on 4 vCPUs (Intel Xeon).", "HSE06 single point with band energies (25 atoms, 36 k-points, bands at 1 k-point): 20 s on 16 vCPUs (AMD EPYC).", "HSE06 single point, 4 runs (cell with vacuum): from 43 s (25 atoms, 16 k-points) to 6.2 min (75 atoms, 5 k-points) on 16 vCPUs (Intel Xeon), summing to 13 min.", "Together these used 49 vCPU-hours.", "These runs were for 8 cuts of its faces together."]}}